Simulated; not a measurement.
{"formula": "DyCu(TeO3)2Cl", "space_group": "P2_1/c", "property": "altermagnetism and spin splitting", "method": {"name": "r²SCAN+U (U = 3 eV on Cu)", "program": "our DFT code", "known_error": "Its classing of a given order agreed with a second analysis for all 137 antiferromagnets in our tests, so it is as sure as the calculated order and structure."}, "notes": ["These values belong to the calculated collinear order, which may well not be the real one, and another order would have others.", "The class leaves out the moments of the 4f electrons that are held in the core, and so holds only while those have no order of their own.", "The values leave out spin–orbit coupling.", "The remaining notes are on the crystal's structure and ground state.", "Dy is calculated as trivalent, with its 4f electrons held in the core, so their moment and levels are left out. Its PAW file is pslibrary's, regenerated with an added f projector that was set by agreement with VASP.", "In our tests on ten oxides and oxychlorides of divalent Cu, the gap in r²SCAN with a U missed measured ones by 0.4 eV on average, and was from 1.0 too narrow to 0.4 too wide.", "The ground state leaves out spin–orbit coupling, which may narrow its gap.", "r²SCAN+U can choose the wrong magnetic order, or give one to a crystal that really has none."], "values": {"is_altermagnet_without_4f_moments": false, "largest_spin_moment_within_a_sphere_without_4f_moments_μB": 0.71, "best_other_order_less_best_altermagnet_meV_per_magnetic_atom": -3.3}, "structure": {"cell": {"a": 5.392, "b": 14.921, "c": 9.151, "beta": 98.81}, "sites": [["Dy", "4e", 0.2452, 0.0872, 0.4732], ["Cu", "4e", 0.2291, 0.223, 0.1713], ["Te", "4e", 0.2508, 0.6526, 0.7813], ["Te", "4e", 0.2726, 0.5882, 0.2948], ["Cl", "4e", 0.2193, 0.1068, 0.951], ["O", "4e", 0.001, 0.1753, 0.6017], ["O", "4e", 0.0262, 0.6762, 0.225], ["O", "4e", 0.129, 0.5169, 0.1364], ["O", "4e", 0.3763, 0.5449, 0.8725], ["O", "4e", 0.4694, 0.1399, 0.2944], ["O", "4e", 0.4868, 0.2127, 0.5937]], "relaxed_in": "r²SCAN+U (U = 3 eV on Cu)", "starting_structure": "a measured one from the Crystallography Open Database"}, "ground_state": {"method": "r²SCAN+U", "program": "our DFT code", "energy_above_hull_meV_per_atom": 0, "magnetic_order_without_4f_moments": "antiferromagnetic"}, "notes_on_the_results": {"notes": ["In the calculated order, spins are opposed in all of the Cu–Cu pairs at 4.65 Å and in all at 5.39 Å. The real crystal's pattern can be another.", "It isn't an altermagnet, since a translation takes one spin's atoms to the other's, which makes the two spins' bands the same at every k-point. Of the orders that were searched, the best altermagnet lies 3.3 meV per Cu higher. That compares the best order of each sort on the structure and k-points of the search's rougher runs, and so leaves out what each gains by relaxing."]}}